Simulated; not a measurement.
{"formula": "Bi5CuS8", "space_group": "C2", "property": "spin–orbit splittings at the band edges", "method": {"name": "r²SCAN with spin–orbit coupling", "program": "dft", "known_error": "In our tests on 11 semiconductors with no atom heavier than tellurium, r²SCAN's split-off energies were typically 5% under the measured ones (in Carrier and Wei, arXiv:cond-mat/0403409), while its gaps are usually too narrow, and its spin splittings have had only one test against measurement (Sakano et al., arXiv:1205.3005)."}, "notes": ["The bands, and so the gap, were made self-consistent with spin–orbit coupling, with no atom moved.", "The remaining notes are on the crystal's structure and ground state.", "r²SCAN puts Cu's and Ag's filled d levels too high, so such a compound's gap is typically 0.6 to 1.1 eV too narrow, and can close.", "With spin–orbit coupling a gap in r²SCAN is usually too narrow, so it needn't be nearer the real one than the gap without."], "values": {"r²SCAN_gap_without_the_coupling_eV": 0.27, "r²SCAN_gap_with_the_coupling_eV": 0.0}, "structure": {"cell": {"a": 13.155, "b": 4.054, "c": 14.283, "beta": 114.47}, "sites": [["Bi", "2a", 0, 0, 0], ["Bi", "4c", 0.1561, 0.5033, 0.8447], ["Bi", "4c", 0.2154, 0.5461, 0.3655], ["Cu", "2b", 0, 0.7221, 0.5], ["S", "4c", 0.0061, 0.9959, 0.8052], ["S", "4c", 0.1259, 1.0018, 0.4523], ["S", "4c", 0.1424, 0.5185, 0.6531], ["S", "4c", 0.1631, 0.4933, 0.0681]], "relaxed_in": "r²SCAN", "starting_structure": "a calculated one from the Materials Project"}, "ground_state": {"method": "r²SCAN", "program": "dft", "energy_above_hull_meV_per_atom": 11, "magnetic_order": "none"}, "notes_on_the_results": {"notes": ["With the coupling any gap is under 0.05 eV in this functional, so there are no band edges to tell of.", "HSE06 with the coupling keeps a gap, of 0.32 eV."]}, "run_times": {"this_property": ["r²SCAN+SOC single point with band energies (14 atoms, 54 k-points, with a search for the band edges over many further k-points): 86 s on 16 vCPUs (AMD EPYC)."]}}